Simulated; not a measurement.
{"formula": "La3Ru2Ga9", "space_group": "Immm", "property": "Mössbauer parameters", "of": {"nucleus": "99Ru"}, "method": {"name": "r²SCAN", "program": "dft", "known_error": "In our tests its isomer shifts missed 11 measured ones by 0.06 mm/s on average, of a range of 1.9."}, "notes": ["The parameters are for atoms at rest. Velocities are for the γ ray of 89.4 keV. The coupling is eQVzz, for the excited level's tabulated quadrupole moment Q of +231 mb (Stone, IAEA, INDC(NDS)-0833, 2021).", "The isomer shift is against Ru metal, from the density at the nucleus by a straight line that is fitted to the measured shifts of 11 sites. Four of those are complex ions, which we calculated in salts of our own choice. We haven't compared this nucleus's calculated couplings with measured ones."], "values": {"sites": {"Ru": {"isomer_shift_mm_per_s": -0.58, "quadrupole_coupling_mm_per_s": -0.17, "Vzz_1e21_V_per_m2": -2.15, "asymmetry": 0.09, "Vzz_axis": "along c"}}}, "structure": {"cell": {"a": 4.362, "b": 9.558, "c": 12.897}, "sites": [["La", "2a", 0, 0, 0], ["La", "4i", 0, 0, 0.3005], ["Ru", "4h", 0, 0.1777, 0.5], ["Ga", "2d", 0.5, 0, 0.5], ["Ga", "8l", 0, 0.282, 0.1265], ["Ga", "8l", 0, 0.3583, 0.3485]], "relaxed_in": "r²SCAN", "starting_structure": "a calculated one from the Alexandria database"}, "ground_state": {"method": "r²SCAN", "program": "dft", "energy_above_hull_meV_per_atom": 63, "magnetic_order": "none"}, "notes_on_the_results": {"notes": ["By Löwdin's projections, Ru's d orbitals hold 7.45 electrons, and dxy + dx²−y² − (dxz + dyz)/2 − dz² is −0.06, with z along the axis of Vzz. These counts move charge from anions to cations, so they compare only between sites with like neighbours, and to about 0.03 electron. A positive imbalance makes Vzz more positive, but uneven p orbitals, which aren't counted, often outweigh it."]}, "run_times": {"this_property": ["r²SCAN single point with electric field gradients, 2 runs (14 atoms): 12 s (324 k-points) and 23 s (675 k-points) on 16 vCPUs (AMD EPYC).", "r²SCAN single point (14 atoms, 324 k-points): 15 s on 16 vCPUs (AMD EPYC).", "Together these used 13 vCPU-minutes."]}}